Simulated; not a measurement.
{"formula": "La3AuSi3", "space_group": "Imm2", "property": "Bader charges", "method": {"name": "r²SCAN, with Bader's analysis of the density", "program": "our DFT code", "known_error": "In our tests on over 100 crystals, our DFT code's and VASP's mean charges of an element differed by 0.01 e in the median, and by about 0.3 e at most, in perchlorates, where our DFT code's match a calculation with all the electrons."}, "notes": ["Sites are numbered by element in the order of the structure's list, and are given only where an element's atoms differ by 0.05 e or more.", "A Bader charge is not an oxidation state: in a salt it's usually smaller, and in an alloy it also counts how the atoms share the space.", "Our own script averages the atoms' charges, and gives any maximum of the density on a bond between two like atoms of a non-metal or metalloid to those atoms.", "Electrons between the atoms, as in an electride, count as an atom's unless the density has a maximum there.", "The values leave out spin–orbit coupling.", "The remaining notes are on the crystal's structure and ground state.", "r²SCAN can give a metal moments that are too large, or that the real one lacks, and can choose the wrong order."], "values": {"mean_charges_e": {"La": 1.38, "Au": -1.43, "Si": -0.9}, "charges_of_unlike_sites_e": {"La1": 1.24, "La2": 1.33, "La3": 1.56, "Si1": -1.17, "Si2": -0.93, "Si3": -0.61}, "mean_basin_volumes_Å3": {"La": 24.5, "Au": 27.1, "Si": 24.9}}, "structure": {"cell": {"a": 4.17, "b": 4.453, "c": 18.867}, "sites": [["La", "2a", 0, 0, 0], ["La", "2a", 0, 0, 0.3709], ["La", "2b", 0, 0.5, 0.6805], ["Au", "2b", 0, 0.5, 0.2482], ["Si", "2a", 0, 0, 0.5466], ["Si", "2a", 0, 0, 0.8244], ["Si", "2b", 0, 0.5, 0.1185]], "relaxed_in": "r²SCAN", "starting_structure": "a calculated one, made by putting other elements into a structure from the Materials Project or the Crystallography Open Database and relaxing it with the learned potential PET-OMat"}, "ground_state": {"method": "r²SCAN", "program": "our DFT code", "energy_above_hull_meV_per_atom": 28, "magnetic_order": "antiferromagnetic"}, "run_times": {"this_property": ["Our DFT code, r²SCAN single point with Bader charges (14 atoms, 256 k-points, spin-polarised): 79 s on 16 vCPUs (AMD EPYC)."]}}